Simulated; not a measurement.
{"formula": "Ga4GeSb2Te", "space_group": "I-42m", "property": "point defect", "of": {"defect": "C on Sb's site"}, "method": {"name": "HSE06 supercell at one k-point, with the atoms held where r²SCAN+rVV10 left them after a search in PBEsol, and corrected for its size", "program": "VASP 6.6.1, with our DFT code for the band gap and the permittivities, and pydefect 0.10.1 for the correction", "known_error": "Only two deep acceptors' levels were checked, which were 0.06 and 0.13 eV deeper than measured."}, "notes": ["Charges from +1 to −1 were calculated, in a supercell of 48 atoms whose images lie 11.3 Å apart. There, at one mean-value k-point, away from Γ, VASP relaxed eight defect structures with PBEsol, and then, with r²SCAN+rVV10, the best at each charge that the defect held. A relaxation stops, often at its first step in the second functional, once it is predicted to gain under 4 meV more in the first or 8 meV in the second, and that gain is counted. One that runs out of steps may have up to 50 meV left. The size correction (after Kumagai and Oba) uses a static permittivity of 16.1 to 16.5 by axis.", "Only the nearest neighbours are listed, so longer bonds may be left out.", "A shallow level's depth isn't the hybrid's own, since the model takes its mass and permittivity from the study in r²SCAN.", "The remaining notes are on the crystal's structure and ground state.", "The ground state's two gaps alone don't show whether spin–orbit coupling has inverted the bands.", "Without spin–orbit coupling, a narrow gap in r²SCAN+rVV10 of a compound of Sb, Te, Hg or Tl can be too wide as well as too narrow.", "With spin–orbit coupling a gap in r²SCAN+rVV10 is usually too narrow, unless the bands are inverted, so it needn't be nearer the real one than the gap without."], "caution": "Some of these results are doubtful; see the notes after them.", "values": {"host_band_gap_eV": 0.91, "stable_charges": [0, -1], "transition_levels": [{"charges": "0/-1", "above_valence_band_eV": 0.01, "below_conduction_band_eV": 0.9, "kind": "shallow acceptor"}]}, "structure": {"cell": {"a": 6.022, "c": 12.047}, "sites": [["Ga", "8i", 0.228, 0.228, 0.1223], ["Ge", "2a", 0, 0, 0], ["Sb", "4d", 0, 0.5, 0.25], ["Te", "2b", 0, 0, 0.5]], "relaxed_in": "r²SCAN+rVV10", "starting_structure": "a calculated one, made by putting other elements into a structure from the Materials Project or the Crystallography Open Database and relaxing it with the learned potential PET-OMat"}, "ground_state": {"method": "r²SCAN+rVV10", "program": "our DFT code", "energy_above_hull_meV_per_atom": 5, "magnetic_order": "none"}, "notes_on_the_results": {"notes": ["VASP then ran HSE06 on two of the defect's structures and on the perfect cell, with the atoms held. Those are the states that were stable in r²SCAN or might become so, and the hybrid hasn't tested any other charge. The valence-band top is the perfect cell's highest level, moved by r²SCAN's step from its k-point to the true top, and the gap of 0.9 eV is HSE06's by our DFT code. These values leave out spin–orbit coupling, which narrows the ground state's gap by 0.19 eV.", "As the Fermi level rises through the gap, the defect's charge goes from 0 to −1. (0/−1) is shallow: no deeper state of its hole was found, and a hydrogen-like model with a calculated band mass of 0.26 free-electron masses binds it by roughly 0.013 eV. No positive state was found to be stable in the gap.", "Counting from the valence-band top, the study from r²SCAN+rVV10's energies, in the same gap, has (0/−1) shallow, about 0.013 eV from the valence-band top by a hydrogen-like model.", "At a charge of −1, it has 4 Ga at 2.07 Å, where Sb had 4 Ga at 2.63 Å.", "In HSE06 some of the charge is in a band at a charge of 0, so that state is left out.", "These further numbers aren't settled. A state at a charge of 0 isn't counted, since some of the charge is in a band. If it is counted, then by HSE06's own states, at 0 and −1, (0/−1) lies 0.20 eV inside the valence band. The energy of so spread a hole depends on the cell. At its one k-point, the perfect crystal's highest filled level lies 0.48 eV below the valence-band top, and the hole gains up to 0.10 eV by exchange with itself."]}, "run_times": {"this_property": ["Our DFT code, r²SCAN single point, 2 runs (8 atoms): 8 s (75 k-points) and 9 s (200 k-points) on 4 vCPUs (Intel Xeon).", "Our DFT code, r²SCAN single point with band energies, 3 runs (8 atoms, 5×5×5 k-mesh): from 9 s (bands at 4 k-points) to 20 s (bands at 70 k-points) on 4 vCPUs (Intel Xeon), summing to 39 s.", "Our DFT code, HSE06 single point with band energies (8 atoms, 75 k-points, bands at 1 k-point): 53 s on 16 vCPUs (AMD EPYC).", "Our DFT code, r²SCAN DFPT Γ-point phonons, permittivity and Born charges with their ground state (8 atoms, 200 k-points, further k-points of its own for the field's response): 2.4 min on 16 vCPUs (Intel Xeon).", "pydefect, finite-size charge corrections, 8 runs: 2 to 3 s each on 4 vCPUs (AMD EPYC), summing to 19 s.", "Its runs, timed or not, include those on the perfect crystal, and the semilocal search for the defect's structures."]}}